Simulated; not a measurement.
{"formula": "GaAl7N8", "space_group": "Cm", "property": "a dopant's or impurity's charge states, levels and formation energy", "of": {"defect": "V on Ga's site"}, "series": ["Guests on Ga's site in GaAl7N8 (Cm)", "V on Ga's site in different crystals"], "results": {"r²SCAN": {"method": {"name": "r²SCAN supercell at one k-point, searched from several starting structures in PBEsol, corrected for its size, and set against HSE06's band edges, with the energies of the states that are stable or nearly so from a larger supercell of 128 atoms", "program": "VASP 6.6.1 for the supercells and the alignment of the band edges, and our DFT code for the host's permittivities, gap in HSE06 and competing phases, with our own scripts for the search, the relaxations and the size correction", "known_error": "As it's run here, against 45 measured levels of 3d metals on a site (19 in Si or Ge), this method was 0.21 eV off on average, or 17% of the gap (101% at worst), and mostly too high, where guessing mid-gap is 24% off. Any that it didn't find in the gap (8) count as at its edge. That missed our pass mark, since it often mistook the change from one guest to another. As it's run here, 30 levels of 3d metals were 0.19 eV from measured ones on average, or 22% of their mean depth, and mostly too high. Any that it didn't find in the gap (1) count as at its edge. The tests of the method as it's run here weren't blind: the calculation, and our rules for which values count, were refined after results on those cases had been seen, though nothing was fitted to them. With earlier builds and no larger supercell, a blind test passed our mark on 28 levels of Ti to Cu, nearly all in tetrahedral semiconductors, whose depths were 0.18 eV from measured ones on average (21% of the mean depth), though both in gaps of over 3.5 eV were 0.8 eV too high. Formation energies were checked only for 8 interstitial 3d metals in Si, and were 0.43 eV (16%) from measured ones on average, and mostly too low.", "formation_energies": "They are VASP's, all lowered by 0.07 eV, which is our DFT code's difference from it on single points at a charge of 0, each with its own elements. That is because VASP's PAW files here are lighter."}, "values": {"host_band_gap_in_HSE06_eV": 5.23, "stable_charges": [2, 1, 0, -1], "transition_levels": [{"charges": "+2/+1", "above_valence_band_eV": 1.7, "below_conduction_band_eV": 3.53}, {"charges": "+1/0", "above_valence_band_eV": 2.56, "below_conduction_band_eV": 2.67}, {"charges": "0/-1", "above_valence_band_eV": 4.76, "below_conduction_band_eV": 0.47}], "formation_energy_with_fermi_level_at_valence_band_top_eV": {"+2": -2.73, "+1": -1.03, "0": 1.53, "-1": 6.29, "-2": 11.89}, "formation_energy_with_fermi_level_in_mid_gap_eV": 1.53, "growth_for_these_energies": {"favours_the_defect": "most", "chemical_potentials_from_elements_at_0_K_eV": {"V": -1.68, "Ga": -0.27}, "in_equilibrium_with": ["solid GaN from the Materials Project", "solid VN from the Materials Project"]}, "unpaired_electrons": {"+2": 0, "+1": 1, "0": 2, "-1": 3}, "capture_of_a_carrier": {"charge_before": 1, "captures": "electron", "zero_phonon_line_eV": 2.67, "relaxation_energy_eV": 0.72, "mean_phonon_energy_meV": 92, "huang_rhys_factor": 7.9, "classical_barrier_to_nonradiative_capture_eV": 1.31, "emission_peak_if_radiative_eV": 1.95, "emission_width_at_300_K_eV": 0.62}}, "bader_charges": {"method": "Bader's partition of r²SCAN's density in our DFT code, on VASP's structures and spins, in units of e. They are usually much smaller than formal charges.", "by_the_cell's_charge": {"+2": {"guest": 2.04, "atom_that_it_replaces": 1.65, "nearest_neighbours": [{"element": "N", "count": 4, "mean_charge": -2.02, "in_the_perfect_crystal": -2.29}]}, "+1": {"guest": 1.89, "atom_that_it_replaces": 1.65, "nearest_neighbours": [{"element": "N", "count": 4, "mean_charge": -2.16, "in_the_perfect_crystal": -2.29}]}, "0": {"guest": 1.67, "atom_that_it_replaces": 1.65, "nearest_neighbours": [{"element": "N", "count": 4, "mean_charge": -2.29, "in_the_perfect_crystal": -2.29}]}, "−1": {"guest": 1.36, "atom_that_it_replaces": 1.65, "nearest_neighbours": [{"element": "N", "count": 4, "mean_charge": -2.39, "in_the_perfect_crystal": -2.29}]}}}, "second_code": {"method": "Our DFT code repeated the stable states in r²SCAN as single points on VASP's structures and spins, with its own PAW files and its own energies of the elements. It then searched each for a lower electronic state, with the spin free and the atoms held. The structures, the band edges, any change in a larger supercell and any hydrogen-like estimate are taken from the first calculation, so those aren't checked.", "levels_above_valence_band": {"(+2/+1)": {"VASP_eV": 1.7, "dft_eV": 1.73, "difference_as_percent_of_the_gap": 0.6}, "(+1/0)": {"VASP_eV": 2.56, "dft_eV": 2.59, "difference_as_percent_of_the_gap": 0.6}, "(0/−1)": {"VASP_eV": 4.76, "dft_eV": 4.78, "difference_as_percent_of_the_gap": 0.4}}, "formation_energy_from_the_elements_in_mid_gap": {"VASP_eV": 0.18, "dft_eV": 0.12, "difference_as_percent": -36.2}, "search_by_charge": {"+2": "It found no state more than 0.05 eV lower.", "+1": "It found no state more than 0.05 eV lower.", "0": "It found no state more than 0.05 eV lower.", "−1": "It found no state more than 0.05 eV lower."}}, "g0w0": {"method": "Our DFT code ran G₀W₀ from r²SCAN, without spin–orbit coupling, on the host's own cell, with a k-mesh of 3×3×3, and on the defect's closed shells, with the supercell's 64 sites and one k-point. A closed shell's quasiparticle gives the level with the atoms held, and our own code corrects that for the cell's size, taking its charge as a point. VASP's energy of the relaxation that follows is added where an electron leaves, and subtracted where one arrives. A level that takes several electrons at once is the mean of its steps. These levels weren't converged in the cell's size or checked against measurements, and a d or f level can depend strongly on the functional from which G₀W₀ starts.", "host's_gap_eV": 5.96, "levels": {"(+2/+1)": {"r²SCAN's_level_as_percent_of_HSE06's_gap": 32, "G₀W₀'s_level_above_its_valence_band_eV": 1.83, "as_percent_of_its_gap": 31, "steps": [{"from_charge": 2, "to_charge": 1, "G₀W₀'s_level_with_the_atoms_held_eV": 2.5, "r²SCAN's_relaxation_energy_eV": 0.68, "change_in_a_larger_supercell_eV": 0.01}]}}}}, "HSE06": {"method": {"name": "HSE06 supercell at one k-point, with the atoms relaxed from where r²SCAN left them after a search in PBEsol, and corrected for its size, with r²SCAN's changes of energy in a larger supercell of 128 atoms", "program": "Our DFT code, after the semilocal runs in VASP 6.6.1, with our own scripts for the search, the relaxations and the size correction", "known_error": "As it's run here, against 45 measured levels of 3d metals on a site (19 in Si or Ge), this method was 0.18 eV off on average, or 16% of the gap (101% at worst), where guessing mid-gap is 24% off. Any that it didn't find in the gap (7) count as at its edge. That missed our pass mark, since it often mistook the change from one guest to another. As it's run here, 30 levels of 3d metals were 0.18 eV from measured ones on average, or 21% of their mean depth. Any that it didn't find in the gap (5) count as at its edge. The tests of the method as it's run here weren't blind: the calculation, and our rules for which values count, were refined after results on those cases had been seen, though nothing was fitted to them."}, "values": {"host_band_gap_eV": 5.23, "stable_charges": [2, 1, 0, -1], "transition_levels": [{"charges": "+2/+1", "above_valence_band_eV": 1.27, "below_conduction_band_eV": 3.96}, {"charges": "+1/0", "above_valence_band_eV": 2.25, "below_conduction_band_eV": 2.98}, {"charges": "0/-1", "above_valence_band_eV": 4.63, "below_conduction_band_eV": 0.6}], "capture_of_a_carrier": {"charge_before": 1, "captures": "electron", "zero_phonon_line_eV": 2.98, "relaxation_energy_eV": 0.83, "mean_phonon_energy_meV": 95, "huang_rhys_factor": 8.7, "classical_barrier_to_nonradiative_capture_eV": 1.39, "emission_peak_if_radiative_eV": 2.15, "emission_width_at_300_K_eV": 0.68}}}, "DD-RSH-CAM": {"method": {"name": "DD-RSH-CAM supercell at one k-point, with the atoms relaxed from where r²SCAN left them after a search in PBEsol, and corrected for its size, with r²SCAN's changes of energy in a larger supercell of 128 atoms", "program": "Our DFT code, after the semilocal runs in VASP 6.6.1, with our own scripts for the search, the relaxations and the size correction", "known_error": "As it's run here, against 42 measured levels of 3d metals on a site (19 in Si or Ge), this method was 0.23 eV off on average, or 19% of the gap (89% at worst), where guessing mid-gap is 24% off. Any that it didn't find in the gap (7) count as at its edge. That missed our pass mark, since it often mistook the change from one guest to another. It gave no value for 3 more. As it's run here, 27 levels of 3d metals were 0.44 eV from measured ones on average, or 51% of their mean depth. We count that as a miss. Any that it didn't find in the gap (7) count as at its edge. It gave no value for 3 more, which may be the harder ones. The tests of the method as it's run here weren't blind: the calculation, and our rules for which values count, were refined after results on those cases had been seen, though nothing was fitted to them."}, "values": {"host_band_gap_eV": 5.99, "stable_charges": [2, 1, 0, -1], "transition_levels": [{"charges": "+2/+1", "above_valence_band_eV": 1.33, "below_conduction_band_eV": 4.66}, {"charges": "+1/0", "above_valence_band_eV": 2.32, "below_conduction_band_eV": 3.67}, {"charges": "0/-1", "above_valence_band_eV": 5.18, "below_conduction_band_eV": 0.8}], "capture_of_a_carrier": {"charge_before": 1, "captures": "electron", "zero_phonon_line_eV": 3.67, "relaxation_energy_eV": 0.93, "mean_phonon_energy_meV": 97, "huang_rhys_factor": 9.6, "classical_barrier_to_nonradiative_capture_eV": 2.01, "emission_peak_if_radiative_eV": 2.74, "emission_width_at_300_K_eV": 0.73}}}}, "agreement": "The functionals r²SCAN, HSE06 and DD-RSH-CAM agree that this defect can turn positive (a donor level) or negative (an acceptor level), and that it is stable at a charge of +2, +1, 0 and −1. A level counts here however deep it is, and needn't dope the crystal. Of the levels that can be compared, (+2/+1) differs most: r²SCAN, HSE06 and DD-RSH-CAM put it 33%, 24% and 22% of the way up their gaps, and differ by 11% of the gap. These results aren't independent: the hybrids start from r²SCAN's structures and spins, or from each other's, and try no other charge, and r²SCAN takes HSE06's band edges.", "formation_energy_from_the_elements_in_mid_gap": {"about": "The guest comes from its element at 0 K, and any atom that it replaces returns to its own, so no compound limits their chemical potentials. The Fermi level is in the middle of HSE06's gap, and each method has its own lowest charge there. The elements have r²SCAN's structures and magnetic orders in each method, but for weak moments and moves worth under 0.05 eV, and any change that r²SCAN found in a larger supercell is added in each. Unless it's noted otherwise, the r²SCAN and rev-vdW-DF2 values are VASP's, shifted by our DFT code's difference from it on single points in r²SCAN. The HSE06 value comes from the same code and supercells as its levels, with no dispersion forces. The rev-vdW-DF2 value comes from single points in VASP on r²SCAN's structures and spins, at each charge within 0.5 eV of the lowest in r²SCAN. HSE06's and rev-vdW-DF2's formation energies haven't been checked against measurements. The charge in mid-gap is 0 in r²SCAN, 0 in HSE06, +1 in rev-vdW-DF2. HSE06's value rests on elemental V, and a hybrid is poorly suited to a metal with partly filled d bands.", "r²SCAN": {"program": "VASP, shifted towards our DFT code", "charge": 0, "energy_eV": 0.12}, "HSE06": {"program": "our DFT code", "charge": 0, "energy_eV": -0.58, "by_charge_with_fermi_level_at_valence_band_top_eV": {"+2": -4.1, "+1": -2.83, "0": -0.58, "−1": 4.05}}, "rev-vdW-DF2": {"program": "VASP, shifted towards our DFT code", "charge": 1, "energy_eV": 0.45}, "agreement": {"on_the_sign": "they disagree", "spread_eV": 1.03, "spread_as_percent_of_the_mean_size": 269}}, "explaining_quantities": {"about": "These are for the first supercell, and the charges that came out stable, except those whose energy is only an estimate. Each functional relaxes from the last one's structure, and stops once it's predicted to gain under 8 meV more (16 in r²SCAN, after its first step), so distances may be a few hundredths of an Å off its own minimum, or still the last one's. One k-point can split bonds that should be equal, by as much as 6% for a soft centre in a narrow gap, and so a splitting of that size doesn't show a real distortion. A guest's move off its site may be false too. Orbitals are Kohn–Sham ones at the supercell's one k-point, which misses the band edges, and count from that functional's own valence-band top with no correction for the cell's charge, so they aren't transition levels. The nearest atoms needn't all be bonded.", "host_band_edges_on_r²SCAN's_structure_with_the_mean_potentials_aligned": {"r²SCAN": {"valence_band_top_eV": 0.0, "conduction_band_bottom_eV": 4.48}, "HSE06": {"valence_band_top_eV": -0.63, "conduction_band_bottom_eV": 4.59}}, "host_static_permittivity_in_r²SCAN_principal_values": [8.0, 8.0, 9.3], "r²SCAN": {"moments_and_shares": "within VASP's atomic spheres", "nearest_atoms_of_the_replaced_atom_Å": {"N": [1.94, 1.94, 1.94, 1.95]}, "by_charge": {"+2": {"nearest_atoms_Å": {"N": [1.84, 1.84, 1.84, 1.84]}, "guest_off_its_site_Å": 0.02, "largest_move_of_a_host_atom_Å": 0.14, "the_cell's_moment_μB": 0, "highest_filled_orbital": {"eV": -0.31, "percent_on_the_guest": 1}, "lowest_empty_orbital": {"eV": 1.95, "percent_on_the_guest": 83}}, "+1": {"nearest_atoms_Å": {"N": [1.89, 1.9, 1.91, 1.92]}, "guest_off_its_site_Å": 0.05, "largest_move_of_a_host_atom_Å": 0.08, "the_cell's_moment_μB": 1, "moment_on_the_guest_μB": 0.96, "highest_filled_orbital": {"eV": 1.57, "percent_on_the_guest": 81}, "lowest_empty_orbital": {"eV": 2.22, "percent_on_the_guest": 84}}, "0": {"nearest_atoms_Å": {"N": [1.97, 1.97, 1.98, 2.02]}, "guest_off_its_site_Å": 0.06, "largest_move_of_a_host_atom_Å": 0.05, "the_cell's_moment_μB": 2, "moment_on_the_guest_μB": 1.8, "highest_filled_orbital": {"eV": 2.16, "percent_on_the_guest": 85}, "lowest_empty_orbital": {"eV": 4.04, "percent_on_the_guest": 80}}, "-1": {"nearest_atoms_Å": {"N": [2.05, 2.05, 2.08, 2.1]}, "guest_off_its_site_Å": 0.08, "largest_move_of_a_host_atom_Å": 0.15, "the_cell's_moment_μB": 3, "moment_on_the_guest_μB": 2.35, "highest_filled_orbital": {"eV": 3.69, "percent_on_the_guest": 79}, "lowest_empty_orbital": {"eV": 4.71, "percent_on_the_guest": 81}}}}, "HSE06": {"moments_and_shares": "Hirshfeld's and Voronoi's, in our DFT code", "nearest_atoms_of_the_replaced_atom_Å": {"N": [1.93, 1.93, 1.94, 1.95]}, "by_charge": {"+2": {"nearest_atoms_Å": {"N": [1.81, 1.81, 1.81, 1.81]}, "guest_off_its_site_Å": 0.02, "largest_move_of_a_host_atom_Å": 0.16, "the_cell's_moment_μB": 0, "highest_filled_orbital": {"eV": -0.32, "percent_on_the_guest": 0}, "lowest_empty_orbital": {"eV": 3.19, "percent_on_the_guest": 68}}, "+1": {"nearest_atoms_Å": {"N": [1.86, 1.87, 1.88, 1.9]}, "guest_off_its_site_Å": 0.05, "largest_move_of_a_host_atom_Å": 0.09, "the_cell's_moment_μB": 1, "moment_on_the_guest_μB": 0.91, "highest_filled_orbital": {"eV": 0.85, "percent_on_the_guest": 59}, "lowest_empty_orbital": {"eV": 3.6, "percent_on_the_guest": 72}}, "0": {"nearest_atoms_Å": {"N": [1.95, 1.95, 1.96, 2.0]}, "guest_off_its_site_Å": 0.06, "largest_move_of_a_host_atom_Å": 0.04, "the_cell's_moment_μB": 2, "moment_on_the_guest_μB": 1.75, "highest_filled_orbital": {"eV": 1.53, "percent_on_the_guest": 69}, "lowest_empty_orbital": {"eV": 5.19, "percent_on_the_guest": 52}}, "-1": {"nearest_atoms_Å": {"N": [2.04, 2.04, 2.07, 2.09]}, "guest_off_its_site_Å": 0.07, "largest_move_of_a_host_atom_Å": 0.14, "the_cell's_moment_μB": 3, "moment_on_the_guest_μB": 2.41, "highest_filled_orbital": {"eV": 3.61, "percent_on_the_guest": 60}, "lowest_empty_orbital": {"eV": 5.81, "percent_on_the_guest": 51}}}}, "DD-RSH-CAM": {"moments_and_shares": "Hirshfeld's and Voronoi's, in our DFT code", "nearest_atoms_of_the_replaced_atom_Å": {"N": [1.93, 1.93, 1.94, 1.95]}, "by_charge": {"+2": {"nearest_atoms_Å": {"N": [1.8, 1.8, 1.8, 1.8]}, "guest_off_its_site_Å": 0.01, "largest_move_of_a_host_atom_Å": 0.16, "the_cell's_moment_μB": 0, "highest_filled_orbital": {"eV": -0.33, "percent_on_the_guest": 0}, "lowest_empty_orbital": {"eV": 4.53, "percent_on_the_guest": 67}}, "+1": {"nearest_atoms_Å": {"N": [1.86, 1.86, 1.88, 1.9]}, "guest_off_its_site_Å": 0.05, "largest_move_of_a_host_atom_Å": 0.1, "the_cell's_moment_μB": 1, "moment_on_the_guest_μB": 0.95, "highest_filled_orbital": {"eV": 0.0, "percent_on_the_guest": 32}, "lowest_empty_orbital": {"eV": 4.9, "percent_on_the_guest": 70}}, "0": {"nearest_atoms_Å": {"N": [1.96, 1.96, 1.96, 2.0]}, "guest_off_its_site_Å": 0.05, "largest_move_of_a_host_atom_Å": 0.04, "the_cell's_moment_μB": 2, "moment_on_the_guest_μB": 1.79, "highest_filled_orbital": {"eV": 0.52, "percent_on_the_guest": 51}, "lowest_empty_orbital": {"eV": 6.42, "percent_on_the_guest": 46}}, "-1": {"nearest_atoms_Å": {"N": [2.07, 2.07, 2.07, 2.12]}, "guest_off_its_site_Å": 0.06, "largest_move_of_a_host_atom_Å": 0.16, "the_cell's_moment_μB": 3, "moment_on_the_guest_μB": 2.52, "highest_filled_orbital": {"eV": 3.24, "percent_on_the_guest": 62}, "lowest_empty_orbital": {"eV": 7.14, "percent_on_the_guest": 2}}}}}, "structure": {"host": {"relaxed_in": "r²SCAN", "relaxed_by": "our DFT code", "cell": {"a": 10.019, "b": 6.231, "c": 7.364, "beta": 132.87}, "sites": [["Ga", "2a", 0, 0, 0], ["Al", "2a", 0.0854, 0, 0.6667], ["Al", "2a", 0.5012, 0, 0.0005], ["Al", "2a", 0.5827, 0, 0.666], ["Al", "4b", 0.2511, 0.2502, 0.5008], ["Al", "4b", 0.3348, 0.2494, 0.1681], ["N", "2a", 0.3109, 0, 0.0007], ["N", "2a", 0.3929, 0, 0.6667], ["N", "2a", 0.8052, 0, 1], ["N", "2a", 0.8928, 0, 0.6602], ["N", "4b", 0.0613, 0.2506, 0.5008], ["N", "4b", 0.1471, 0.2548, 0.1709]], "starting_structure": "an ordered model of a disordered alloy, made by putting other elements into a structure from the Materials Project or the Crystallography Open Database and relaxing it with the learned potential PET-OMat"}, "defect_in_r²SCAN": {"supercell_vectors_Å": [[-5.009, -6.231, -5.396], [5.009, -6.231, 5.396], [-5.01, -6.231, 5.398]], "the_16_nearest_atoms_from_the_guest_by_charge_Å": {"+2": [["N", 0.56, -1.51, 0.87], ["N", 0.56, 1.52, 0.87], ["N", 0.57, 0.01, -1.75], ["N", -1.84, 0.01, 0.0], ["N", 3.1, 0.0, 0.0], ["Al", 2.54, -1.55, 0.9], ["Al", 2.54, 1.56, 0.9], ["Al", -2.51, -1.6, 0.93], ["Al", 2.56, 0.0, -1.8], ["Al", -2.52, 1.61, 0.93], ["Al", -2.53, 0.01, -1.86], ["Al", -0.03, -1.6, -2.71], ["Al", -0.03, -1.54, 2.75], ["Al", -0.03, -3.16, -0.03], ["Al", -0.03, 1.61, -2.72], ["Al", -0.03, 1.56, 2.75]], "+1": [["N", 0.53, -1.57, 0.9], ["N", 0.57, 1.59, 0.87], ["N", 0.59, 0.04, -1.82], ["N", -1.92, 0.0, 0.0], ["Al", 2.48, -1.54, 0.9], ["N", 3.06, 0.01, -0.01], ["Al", 2.5, 1.57, 0.9], ["Al", 2.52, 0.01, -1.82], ["Al", -2.53, 1.59, 0.91], ["Al", -0.04, -1.55, -2.71], ["Al", -0.04, 1.57, 2.7], ["Al", -2.54, 0.01, -1.83], ["Al", -2.55, -1.58, 0.91], ["Al", -0.05, -1.55, 2.73], ["Al", -0.05, -3.14, -0.03], ["Al", -0.06, 1.6, -2.72]], "0": [["N", 0.57, 1.63, 0.95], ["N", 0.57, -1.63, 0.95], ["N", 0.58, 0.0, -1.89], ["N", -2.02, 0.0, 0.0], ["N", 3.03, 0.0, 0.0], ["Al", 2.46, -1.57, 0.91], ["Al", 2.46, 1.57, 0.92], ["Al", 2.48, 0.0, -1.82], ["Al", -2.55, -1.56, 0.91], ["Al", -2.55, 1.56, 0.91], ["Al", -0.05, -1.57, -2.71], ["Al", -0.05, 1.57, -2.71], ["Al", -2.56, 0.0, -1.8], ["Al", -0.05, -3.13, 0.0], ["Al", -0.05, 3.13, 0.0], ["Al", -0.05, 1.57, 2.72]], "-1": [["N", 0.62, 1.72, 0.93], ["N", 0.62, -1.72, 0.93], ["N", 0.6, 0.0, -1.99], ["N", -2.1, 0.0, -0.07], ["N", 3.03, 0.0, -0.05], ["Al", -0.05, -1.55, 2.63], ["Al", 2.46, 1.58, 0.87], ["Al", 2.47, -1.58, 0.87], ["Al", -0.05, 1.55, 2.63], ["Al", 2.47, 0.0, -1.87], ["Al", -2.55, -1.55, 0.85], ["Al", -2.55, 1.55, 0.85], ["Al", -0.04, -3.13, -0.05], ["Al", -0.04, 3.13, -0.05], ["Al", -2.57, 0.0, -1.85], ["Al", -0.05, -1.55, -2.76]]}}}, "notes": {"on all the methods": ["Charges from +2 to −4 were calculated, in a supercell of 64 atoms whose images lie 9.6 Å apart. There, at one mean-value k-point, away from Γ, VASP relaxed 66 defect structures with PBEsol, and then, with r²SCAN, the best at each charge that the defect held. A relaxation stops, often at its first step in the second functional, once it is predicted to gain under 4 meV more in the first or 8 meV in the second (16 after its first step), and that gain is counted. One that runs out of steps may have up to 50 meV left. The size correction (after Kumagai and Oba) uses a static permittivity of 8.0 to 9.3 by axis. Of the structures in PBEsol, 20 began from random distortions, at charges of +2, +1, 0, −1 and −2. Where PBEsol left other forms near the best there, the lowest few were relaxed in r²SCAN too. That stage found no clearly lower state that is counted.", "Only the nearest neighbours are listed, so longer bonds may be left out.", "Every value leaves out spin–orbit coupling, which in r²SCAN hardly changes the host's gap.", "The host was relaxed with its symmetry kept. On a coarser k-mesh that both codes took, VASP's gap with the supercell's PAW files differs from our DFT code's in HSE06 by −0.008 eV (−0.2%), and in DD-RSH-CAM by −0.045 eV (−0.7%). The conduction-band bottom is set by our DFT code's gap, so depths below it from VASP's cells would change by as much against VASP's own.", "DD-RSH-CAM's share of exact exchange comes from the electronic permittivity in r²SCAN, and wasn't made self-consistent. Fitted to the screening in the random-phase approximation on r²SCAN's bands, its inverse range is 1.44 Å⁻¹.", "The search can still miss a lower structure. In 91 settled defects of a random sample, twelve further random starting structures at each charge that they held lowered the least energy at some Fermi level by over 0.1 eV in 11, in r²SCAN's first supercell. The median of those falls was 0.4 eV (17% of the gap), and the largest 1.9 eV. Counting unstable charges too, 27 of 424 states fell by over 0.1 eV. This record's values include no such further random structures.", "To scale any error here, 0.1 eV is 1.9% of this crystal's gap in HSE06. The tests and other runs of ours that the methods' notes cite mostly used earlier builds of the programs."], "on r²SCAN": ["Aligned by the mean electrostatic potential, HSE06's valence-band top lies 0.63 eV below r²SCAN's, and its conduction-band bottom 0.11 eV above r²SCAN's, whose gap is 4.48 eV with the supercell's settings. Unless it is said below, a deep level stays put while those edges move, so its depth changes by that edge's shift.", "With r²SCAN, VASP also relaxed the states that are stable or nearly so in a larger supercell, of 128 atoms whose images lie 11.8 Å apart, and corrected them likewise. That changed their energies by +0.03 eV at +2, +0.04 eV at +1, +0.04 eV at 0 and +0.04 eV at −1. The results include those changes, while the structures and the relaxation that follows a capture are the first cell's. Any other charge takes the change of the nearest one that was repeated. Counting from the valence-band top, the first cell alone gave (+2/+1) at 1.69 eV; (+1/0) at 2.56 eV; (0/−1) at 4.76 eV.", "At a charge of +2, it has 4 N at 1.84 Å, where Ga had 4 N at 1.94 Å. At a charge of +1, with one unpaired electron and 92% of the atoms' spin on one V, it has 4 N at 1.89 to 1.92 Å, where Ga had 4 N at 1.94 Å. At a charge of 0, with two unpaired electrons and 97% of the atoms' spin on one V, it has 4 N at 1.97 to 2.02 Å, where Ga had 4 N at 1.94 Å. At a charge of −1, with three unpaired electrons and 96% of the atoms' spin on one V, it has 4 N at 2.05 to 2.10 Å, where Ga had 4 N at 1.94 Å.", "These energies put the crystal 2 meV per atom above its competing phases of other formulas, which is within the functional's error, so it is taken as level with them, which narrows the chemical potentials' range or fixes them.", "At a charge of +1 the defect can capture an electron from the conduction-band bottom, which frees 2.67 eV. The atoms then move, by 0.9 amu^½ Å in mass-weighted distance, and give 0.72 eV to phonons, so the emission peaks at 1.95 eV. Of that relaxation, 0.25 eV is the correction for the cell's size, mostly for the ions' polarisation beyond it. The motion and its forces are only those within the cell. By the forces that set off that motion, the phonons' mean energy is 92 meV, and so the Huang–Rhys factor is 7.9. That makes the band 0.61 eV wide at half its height in the cold, and 0.62 eV at 300 K. The two states' parabolas cross 1.3 eV up, which is the classical barrier to capture without light. Any error in HSE06's gap passes into these energies. Stiff modes rule the phonons' mean energy, so the Huang–Rhys factor is a lower bound. This isn't the light of a transition within V's own d or f shells, which wasn't calculated. In our tests of an earlier version of this method in GaN, emission peaks were 0.15 to 0.9 eV too low, or 4 to 26% of its gap.", "Where V has a partly filled d or f shell, its levels are less sure, since r²SCAN misplaces such a shell.", "With the Fermi level at the valence-band top, the formation energy is 18.22 eV at a charge of −3 and 25.31 eV at −4. By these runs those charges are never stable, and in a larger cell the defect may not keep them.", "N₂ is taken as no richer than at 1000 K and 1 bar, and all else is at 0 K. With the Fermi level less than 1.36 eV above the valence-band top its energy is below zero, so it would form until it had pushed the Fermi level back.", "HSE06 often makes so wide a gap too narrow, by a few tenths of an eV or, in the widest, by over 2 eV, so levels may lie further from one edge or both than is given, and one just inside the true gap may be missed. The edges' error also passes into the formation energies of charged states, and of those with a shallow or localised carrier.", "The chemical potentials rest on energies at 0 K in r²SCAN, by our DFT code, of the elements, the host and any competing phases, each relaxed within its symmetry and searched for lower magnetic states in small cells. Those phases were picked from lists of known and predicted crystals by earlier calculations and learned potentials' estimates, so one may have been missed. Unmeasured cells that seem to be only the host with a little of the guest weren't counted.", "The formation energy depends only on the difference between the two chemical potentials, and other pairs may give the same."], "on HSE06": ["Our DFT code then relaxed the perfect cell and seven of the defect's structures in HSE06, on the same lattice. The perfect cell's atoms moved by up to 0.01 Å, which gained 0.01 eV, and the defect's structures were given the same moves beforehand. The valence-band top and the gap of 5.23 eV are HSE06's by our DFT code for the crystal's own cell, whose atoms were relaxed likewise, but on a k-mesh and with its symmetry kept. That hardly changed the gap.", "At each structure's end our DFT code searched for a lower electronic state, with the net spin free. The atoms were held in that search, so it can miss a state that is lower only once they have moved. For the states that count it found none more than 0.03 eV lower.", "With r²SCAN, VASP also relaxed the states that are stable or nearly so in a larger supercell, of 128 atoms whose images lie 11.8 Å apart, and corrected them likewise. That changed their energies by +0.03 eV at +2, +0.04 eV at +1, +0.04 eV at 0 and +0.04 eV at −1. HSE06 wasn't run in that cell, and its energies at those charges are given the same changes. Any other charge takes the change of the nearest one that was repeated.", "As the Fermi level rises through the gap, the defect's charge goes from +2 to +1, then 0, then −1. (+2/+1) lies 1.27 eV above the valence-band top and 3.96 eV below the conduction-band bottom. (+1/0) lies 2.25 eV above the valence-band top and 2.98 eV below the conduction-band bottom. (0/−1) lies 4.63 eV above the valence-band top and 0.60 eV below the conduction-band bottom.", "Counting from the valence-band top, the study from r²SCAN's energies, in the same gap, has (+2/+1) at 1.70 eV; (+1/0) at 2.56 eV; (0/−1) at 4.76 eV.", "At a charge of +2, it has 4 N at 1.81 Å, where Ga had 4 N at 1.93 Å. At a charge of +1, with one unpaired electron and 91% of the atoms' spin on one V, it has 4 N at 1.86 to 1.90 Å, where Ga had 4 N at 1.93 Å. At a charge of 0, with two unpaired electrons and 88% of the atoms' spin on one V, it has 4 N at 1.95 to 2.00 Å, where Ga had 4 N at 1.93 Å. At a charge of −1, with three unpaired electrons and 80% of the atoms' spin on one V, it has 4 N at 2.04 to 2.09 Å, where Ga had 4 N at 1.93 Å.", "The defect's own relaxation in HSE06 gained 0.04 eV at +2, 0.02 eV at +1, 0.01 eV at 0, 0.01 eV at −1, 0.02 eV at −2, 0.02 eV at −3 and 0.05 eV at −4.", "At a charge of +1 the defect can capture an electron from the conduction-band bottom, which frees 2.98 eV. The atoms then move, by 0.8 amu^½ Å in mass-weighted distance, and give 0.83 eV to phonons, so the emission peaks at 2.15 eV. Of that relaxation, 0.25 eV is the correction for the cell's size, mostly for the ions' polarisation beyond it. The motion and its forces are only those within the cell. By the forces that set off that motion, the phonons' mean energy is 95 meV, and so the Huang–Rhys factor is 8.7. That makes the band 0.66 eV wide at half its height in the cold, and 0.68 eV at 300 K. The two states' parabolas cross 1.4 eV up, which is the classical barrier to capture without light. Any error in HSE06's gap passes into these energies. Stiff modes rule the phonons' mean energy, so the Huang–Rhys factor is a lower bound. This isn't the light of a transition within V's own d or f shells, which wasn't calculated. This hybrid's light, as it's calculated here, wasn't checked against measurement.", "Where V has a partly filled d or f shell, its levels are less sure, since its starting structures and spins come from semilocal functionals, and a hybrid too can misplace such a shell.", "HSE06 often makes so wide a gap too narrow, by a few tenths of an eV or, in the widest, by over 2 eV, so levels may lie further from one edge or both than is given, and one just inside the true gap may be missed."], "on DD-RSH-CAM": ["Our DFT code then relaxed the perfect cell and seven of the defect's structures in DD-RSH-CAM, on the same lattice. The perfect cell's atoms moved by up to 0.01 Å, which gained 0.00 eV, and the defect's structures were given the same moves beforehand. The valence-band top and the gap of 5.99 eV are DD-RSH-CAM's by our DFT code for the crystal's own cell, whose atoms were relaxed likewise, but on a k-mesh and with its symmetry kept. That hardly changed the gap. DD-RSH-CAM's share of exact exchange falls from 100% at short range to 23% at long range, which is the inverse of the crystal's electronic permittivity, and is half way between at 0.3 Å.", "At each structure's end our DFT code searched for a lower electronic state, with the net spin free. The atoms were held in that search, so it can miss a state that is lower only once they have moved. For the states that count it found none more than 0.03 eV lower.", "With r²SCAN, VASP also relaxed the states that are stable or nearly so in a larger supercell, of 128 atoms whose images lie 11.8 Å apart, and corrected them likewise. That changed their energies by +0.03 eV at +2, +0.04 eV at +1, +0.04 eV at 0 and +0.04 eV at −1. DD-RSH-CAM wasn't run in that cell, and its energies at those charges are given the same changes. Any other charge takes the change of the nearest one that was repeated.", "As the Fermi level rises through the gap, the defect's charge goes from +2 to +1, then 0, then −1. (+2/+1) lies 1.33 eV above the valence-band top and 4.66 eV below the conduction-band bottom. (+1/0) lies 2.32 eV above the valence-band top and 3.67 eV below the conduction-band bottom. (0/−1) lies 5.18 eV above the valence-band top and 0.80 eV below the conduction-band bottom.", "Counting from the valence-band top, the study from r²SCAN's energies, in HSE06's gap of 5.2 eV, has (+2/+1) at 1.70 eV; (+1/0) at 2.56 eV; (0/−1) at 4.76 eV. That puts (+2/+1) 3.53 eV, (+1/0) 2.67 eV and (0/−1) 0.47 eV below HSE06's conduction-band bottom.", "At a charge of +2, it has 4 N at 1.80 Å, where Ga had 4 N at 1.94 Å. At a charge of +1, with one unpaired electron and 92% of the atoms' spin on one V, it has 4 N at 1.86 to 1.90 Å, where Ga had 4 N at 1.94 Å. At a charge of 0, with two unpaired electrons and 90% of the atoms' spin on one V, it has 4 N at 1.96 to 2.00 Å, where Ga had 4 N at 1.94 Å. At a charge of −1, with three unpaired electrons and 84% of the atoms' spin on one V, it has 4 N at 2.07 to 2.12 Å, where Ga had 4 N at 1.94 Å.", "The defect's own relaxation in DD-RSH-CAM gained 0.08 eV at +2, 0.04 eV at +1, 0.01 eV at 0, 0.04 eV at −1, 0.06 eV at −2, 0.14 eV at −3 and 0.14 eV at −4.", "At a charge of +1 the defect can capture an electron from the conduction-band bottom, which frees 3.67 eV. The atoms then move, by 0.9 amu^½ Å in mass-weighted distance, and give 0.93 eV to phonons, so the emission peaks at 2.74 eV. Of that relaxation, 0.25 eV is the correction for the cell's size, mostly for the ions' polarisation beyond it. The motion and its forces are only those within the cell. By the forces that set off that motion, the phonons' mean energy is 97 meV, and so the Huang–Rhys factor is 9.6. That makes the band 0.71 eV wide at half its height in the cold, and 0.73 eV at 300 K. The two states' parabolas cross 2.0 eV up, which is the classical barrier to capture without light. Any error in DD-RSH-CAM's gap passes into these energies. Stiff modes rule the phonons' mean energy, so the Huang–Rhys factor is a lower bound. This isn't the light of a transition within V's own d or f shells, which wasn't calculated. This hybrid's light, as it's calculated here, wasn't checked against measurement.", "Where V has a partly filled d or f shell, its levels are less sure, since its starting structures and spins come from semilocal functionals, and a hybrid too can misplace such a shell."]}, "run_times": ["HSE06 single point, with a search for lower states, in our DFT code, 2 runs (64 atoms): 99 to 308 s each on 8 vCPUs (AMD EPYC, Intel Xeon).", "HSE06 relaxation, with a search for lower states, in our DFT code, 8 runs (64 atoms): 53 to 641 s each on 8 vCPUs (AMD EPYC, Intel Xeon).", "HSE06 band edges of the host in our DFT code (16 atoms): 16 s on 16 vCPUs (AMD EPYC).", "HSE06 relaxation of the host's own cell in our DFT code (16 atoms): 155 s on 8 vCPUs (Intel Xeon).", "HSE06 band edges of the host in our DFT code (16 atoms): 84 s on 8 vCPUs (Intel Xeon).", "DD-RSH-CAM single point, with a search for lower states, in our DFT code, 2 runs (64 atoms): 124 to 516 s each on 8 vCPUs (AMD EPYC, Intel Xeon).", "DD-RSH-CAM relaxation, with a search for lower states, in our DFT code, 8 runs (64 atoms): 70 to 2,353 s each on 8 vCPUs (AMD EPYC, Intel Xeon).", "DD-RSH-CAM band edges of the host in our DFT code (16 atoms): 28 s on 16 vCPUs (AMD EPYC).", "DD-RSH-CAM relaxation of the host's own cell in our DFT code (16 atoms): 94 s on 8 vCPUs (AMD EPYC).", "DD-RSH-CAM band edges of the host in our DFT code (16 atoms): 79 s on 8 vCPUs (AMD EPYC).", "HSE06 single point of a reference in our DFT code, 2 runs (1 to 4 atoms): 29 to 38 s each on 8 vCPUs (AMD EPYC).", "r²SCAN single point, with a search for lower states, in our DFT code, 5 runs (64 atoms): 20 to 99 s each on 8 vCPUs (AMD EPYC, Intel Xeon).", "r²SCAN single point of a reference in our DFT code, 2 runs (1 to 4 atoms): 4 to 5 s each on 8 vCPUs (AMD EPYC, Intel Xeon).", "G₀W₀ of the host in our DFT code (16 atoms): 24 s on 16 vCPUs (AMD EPYC).", "G₀W₀ of a doped supercell in our DFT code (64 atoms): 22 s on 16 vCPUs (AMD EPYC)."]}